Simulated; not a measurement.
{"formula": "Fe2NiB2", "space_group": "P4/mbm", "property": "optical response and colour of a metal", "method": {"name": "r²SCAN", "program": "dft", "known_error": "In our tests on 21 metals, its reflectance near 633 nm missed the measured one by 4 percentage points in the median, but by 19 to 28 in copper, TiN and AuAl₂, and in an earlier test by 38 in VN."}, "notes": ["The spectrum is that of independent particles, without local fields or spin–orbit coupling. The free electrons' damping isn't calculated, but taken as 0.1 eV. The transitions between bands are smeared by 0.1 eV, and their lifetimes, which would smooth peaks and dips, are left out.", "A reflectance is a flat surface's at normal incidence, and the colour is that of its mirror reflection in daylight. They and ε are means over polarisations. The film is free-standing and has that mean ε, and the sunlight is AM1.5G. The sphere is far smaller than the wavelength, and a value for a range is a mean over photon energy.", "These are the figures of the magnetic order that is given, and can change much with that order. The plasma energy and colour can be far off if the moments are false.", "The lowest plasmon is taken as the first energy at which ε₁ rises through zero with an ε₂ under 2, or under 5 if that zero is sharp. The strongest peak of energy loss can lie far higher. Over 8 eV ε₁ often grazes zero, so the plasmon can be many eV wide, and another zero could have counted. Its energy hasn't been tested against measurement.", "The remaining notes are on the crystal's structure and ground state.", "r²SCAN puts the magnetic metals Cr, Fe and Co too low in energy beside many of their compounds, so one that has been made can seem unstable, most of all where that element is among its competing phases.", "r²SCAN can give a metal moments that are too large, or that the real one lacks, and can choose the wrong order."], "structure": {"cell": {"a": 5.38, "c": 2.972}, "sites": [["Fe", "4g", 0.1738, 0.6738, 0], ["Ni", "2b", 0, 0, 0.5], ["B", "4h", 0.3824, 0.8824, 0.5]], "relaxed_in": "r²SCAN", "starting_structure": "a calculated one from the Alexandria database"}, "values": {"unscreened_plasma_energy_of_free_electrons_eV": 4.38, "least_unscreened_plasma_energy_over_polarisations_eV": 4.01, "polarisation_of_plasmon_and_onset": "along c", "lowest_plasmon_eV": 23.41, "interband_onset_eV": null, "reflectance_percent": {"450 nm": 53, "550 nm": 52, "633 nm": 53, "650 nm": 54}, "permittivity_at_633_nm": {"ε1": 1.1, "ε2": 20}, "interband_ε2": {"0.5 eV": 62, "0.75 eV": 39, "1 eV": 31, "1.25 eV": 28, "1.5 eV": 25, "2 eV": 20, "3 eV": 16, "5 eV": 7.7}, "colour_CIELAB": {"L*": 77, "a*": 1, "b*": -1, "C*": 1}, "sunlight_absorbed_by_an_opaque_piece_percent": 42, "daylight_through_a_10_nm_film_percent": 22, "width_of_hyperbolic_range_eV": 0.0, "absorption_of_a_small_sphere_in_water_um2_per_um3": {"400 to 700 nm": 14, "700 to 1350 nm": 5.3}, "mean_interband_ε2_from_800_to_2500_nm": 35}, "ground_state": {"method": "r²SCAN", "program": "dft", "energy_above_hull_meV_per_atom": 40, "magnetic_order": "ferromagnetic"}, "notes_on_the_results": {"notes": ["The free electrons' plasma energy is 4.38 eV (4.0 across c and 5.0 along c). The plasmon is given for light polarised along c, where the crystal conducts best. That polarisation's ε₁ first rises through zero at 1.82 eV, but with an ε₂ of 18 that is too damped to count as a plasmon. The lowest zero that is sharp, or has little loss, is the plasmon at 23.41 eV.", "For light polarised along c, the ε₂ of the transitions between bands is already over 1 at 0.3 eV, the lowest energy that is looked at, so no onset is given. A clear window, in which it stays under 1 just above the plasmon, is looked for only where the plasmon lies under 5 eV.", "At 633 nm, depending on the polarisation, it reflects 54% across c and 51% along c, a contrast of 3 points.", "The absorption of a small sphere of it in water has no strong, clear peak between 0.5 and 5 eV, but rises to 52 μm² per μm³ by 5 eV. The sphere's plasmon needs ε₁ near −3.5 and a small ε₂.", "From 7.10 eV to 7.76 eV, ε₁ is negative for one polarisation and positive for another, and that is the widest of several such stretches. But to count as hyperbolic it has to be larger in size than ε₂ in both, and no such range is 0.05 eV wide. Within that stretch it comes nearest at 7.44 eV, where ε is 0.58 + 6.1i across c and −1.4 + 7.6i along c."]}, "run_times": {"this_property": ["r²SCAN single point with independent-particle optics (10 atoms, 1,176 k-points, 588-point k-mesh for the optics, 125 bands, k·p interpolation between the k-points, spin-polarised): 46 s on 16 vCPUs (AMD EPYC)."]}}